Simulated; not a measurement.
{"series": "CH2CCHCCH* → CH2CCH* + CHC*, on the clean faces of conductors", "what_changes": "the face", "about": "These values are gathered from the members' own records, and the series may have further members that aren't given here. A pair of members is compared in the methods that have both. The methods disagree on it if two put it in opposite orders, each by more than any stated margin, and it's otherwise too close to tell if one is within that margin. Signs are counted likewise. A percentage is null where the mean size is within the margin. Agreement between methods doesn't show that they're right.", "quantities": [{"quantity": "the reaction's energy, in eV", "methods_and_checks": ["Plane-wave PAW DFT. rev-vdW-DF2 made the structures and vibrations, from starts that learned potentials proposed, and r²SCAN+rVV10, optB88-vdW and RPBE are single points on those structures. optB88-vdW is close kin to rev-vdW-DF2, so their agreement shows little, and RPBE has no dispersion, so it binds large fragments too weakly. A star marks what is adsorbed. Each fragment is alone in its cell on a clean face, where a film that grows is crowded and rough. Energies are electronic, with no zero-point energy unless they say so. Against 9 binding energies of H, O and small molecules on Ru, Rh and Ir, derived from measurements, the mean absolute error was 0.33 eV (29% of the mean size) in rev-vdW-DF2, 0.49 (43%) in r²SCAN+rVV10, 0.33 (29%) in optB88-vdW and 0.29 (25%) in RPBE. In rev-vdW-DF2, all of them were too strong. RPBE's error is mostly that of NH₃ and two alkanes, which it binds too weakly or not at all. In rev-vdW-DF2, 7 differences between them of over 0.2 eV (0.61 on average) were 25% off, and 100% had the right sign. So rev-vdW-DF2 missed our pass mark (0.2 eV and 25%, with differences under 50% off and 85% right in sign). Trends between faces are barely tested. No measured case had a halogen, a precursor or a large ligand, or was on Mo or a compound."], "members": [{"member": "Mo(111)", "rev-vdW-DF2": -0.95, "r²SCAN+rVV10": -1.06, "optB88-vdW": -0.88, "RPBE": -0.86}, {"member": "NiAl(100)", "rev-vdW-DF2": -0.18, "r²SCAN+rVV10": -0.25, "optB88-vdW": -0.23, "RPBE": -0.1}, {"member": "RuAl(100)", "rev-vdW-DF2": 0.59, "r²SCAN+rVV10": 0.74, "optB88-vdW": 0.42, "RPBE": 0.42}], "agreement": {"margin": 0.05, "all methods but RPBE": {"on_each_member's_sign": {"agree": 3, "disagree": 0}, "on_each_pair's_order": {"agree": 3, "disagree": 0}}, "all methods": {"on_each_member's_sign": {"agree": 3, "disagree": 0}, "on_each_pair's_order": {"agree": 3, "disagree": 0}}, "r²SCAN+rVV10 against rev-vdW-DF2": {"on_each_member's_sign": {"agree": 3, "disagree": 0}, "on_each_pair's_order": {"agree": 3, "disagree": 0}, "mean_difference": -0.01, "mean_absolute_difference_as_percent_of_the_mean_size": 19.2, "mean_absolute_difference_in_changes_between_members_as_percent_of_their_mean_size": 16.9}, "optB88-vdW against rev-vdW-DF2": {"on_each_member's_sign": {"agree": 3, "disagree": 0}, "on_each_pair's_order": {"agree": 3, "disagree": 0}, "mean_difference": -0.05, "mean_absolute_difference_as_percent_of_the_mean_size": 16.9, "mean_absolute_difference_in_changes_between_members_as_percent_of_their_mean_size": 15.6}, "RPBE against rev-vdW-DF2": {"on_each_member's_sign": {"agree": 3, "disagree": 0}, "on_each_pair's_order": {"agree": 3, "disagree": 0}, "mean_difference": 0.0, "mean_absolute_difference_as_percent_of_the_mean_size": 19.8, "mean_absolute_difference_in_changes_between_members_as_percent_of_their_mean_size": 16.9}}}, {"quantity": "the barrier, as the rise from the reactants to the highest of them, the top and the products, in eV", "methods_and_checks": ["Plane-wave PAW DFT. rev-vdW-DF2 made the structures and vibrations, from starts that learned potentials proposed, and r²SCAN+rVV10, optB88-vdW and RPBE are single points on those structures. optB88-vdW is close kin to rev-vdW-DF2, so their agreement shows little, and RPBE has no dispersion, so it binds large fragments too weakly. A star marks what is adsorbed. Each fragment is alone in its cell on a clean face, where a film that grows is crowded and rough. Energies are electronic, with no zero-point energy unless they say so. Against 15 barriers of small molecules on Ru, Rh, Ir and NiAl, derived from measurements (three are those of functionals that match molecular beams, one of them RPBE), the mean absolute error was 0.41 eV (46% of the mean size) in rev-vdW-DF2, 0.50 (55%) in r²SCAN+rVV10, 0.35 (39%) in optB88-vdW and 0.16 (18%) in RPBE. On average rev-vdW-DF2 put the 7 from the gas 0.56 eV (77%) too low, the 5 splittings on the surface 0.29 eV (31%) too low and the 3 recombinations 0.28 eV (22%) too high. In rev-vdW-DF2, 29 differences between them of over 0.2 eV (0.87 on average) were 58% off, and 86% had the right sign. So rev-vdW-DF2 missed our pass mark (0.2 eV and 25%, with differences under 50% off and 85% right in sign). RPBE met it. Trends between faces are barely tested. No measured case had a halogen, a precursor or a large ligand, or was on Mo or a silicide."], "members": [{"member": "Mo(111)", "rev-vdW-DF2": 0.63, "r²SCAN+rVV10": 0.64, "optB88-vdW": 0.62, "RPBE": 0.61}, {"member": "NiAl(100)", "rev-vdW-DF2": 1.37, "r²SCAN+rVV10": 1.37, "optB88-vdW": 1.37, "RPBE": 1.52}, {"member": "RuAl(100)", "rev-vdW-DF2": 1.33, "r²SCAN+rVV10": 1.47, "optB88-vdW": 1.18, "RPBE": 1.18}], "agreement": {"margin": 0.05, "all methods but RPBE": {"on_each_member's_sign": {"agree": 3, "disagree": 0}, "on_each_pair's_order": {"agree": 2, "disagree": 1}}, "all methods": {"on_each_member's_sign": {"agree": 3, "disagree": 0}, "on_each_pair's_order": {"agree": 2, "disagree": 1}}, "r²SCAN+rVV10 against rev-vdW-DF2": {"on_each_member's_sign": {"agree": 3, "disagree": 0}, "on_each_pair's_order": {"agree": 2, "disagree": 0, "too_close_to_tell": 1}, "mean_difference": 0.05, "mean_absolute_difference_as_percent_of_the_mean_size": 4.5, "mean_absolute_difference_in_changes_between_members_as_percent_of_their_mean_size": 18.9}, "optB88-vdW against rev-vdW-DF2": {"on_each_member's_sign": {"agree": 3, "disagree": 0}, "on_each_pair's_order": {"agree": 2, "disagree": 0, "too_close_to_tell": 1}, "mean_difference": -0.0533, "mean_absolute_difference_as_percent_of_the_mean_size": 4.8, "mean_absolute_difference_in_changes_between_members_as_percent_of_their_mean_size": 20.3}, "RPBE against rev-vdW-DF2": {"on_each_member's_sign": {"agree": 3, "disagree": 0}, "on_each_pair's_order": {"agree": 2, "disagree": 0, "too_close_to_tell": 1}, "mean_difference": -0.00667, "mean_absolute_difference_as_percent_of_the_mean_size": 9.6, "mean_absolute_difference_in_changes_between_members_as_percent_of_their_mean_size": 40.5}}}]}